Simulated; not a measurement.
{"title": "NH₂N(CH₃)₂(g) → NH₂* + N(CH₃)₂*, at two top atoms that face each other across a trough (bare Al and bare N) on AlN(10-10)", "sort": "dissociative adsorption", "process": "epitaxy on AlN from the vapour, or its doping, pretreatment or contamination", "equation": "NH₂N(CH₃)₂(g) → NH₂* + N(CH₃)₂*", "surface": "AlN(10-10): the unreconstructed m-plane. It is clean. The site is two top atoms that face each other across a trough (Al and N), which are bare. In the equation, * marks a group on the surface.", "molecules": ["1,1-dimethylhydrazine"], "series": [{"series": "dissociative adsorption, as the reaction changes (crystal: AlN; face: (10-10); cover of the other sites: none; at two top atoms that face each other across a trough (bare Al and bare N))", "what_changes": "the reaction", "here": "NH₂N(CH₃)₂(g) → NH₂* + N(CH₃)₂*"}, {"series": "dissociative adsorption, as the crystal changes (reaction: NH₂N(CH₃)₂(g) → NH₂* + N(CH₃)₂*; face: (10-10); cover of the other sites: none; site: two top atoms that face each other across a trough)", "what_changes": "the crystal", "here": "AlN, at two top atoms that face each other across a trough (bare Al and bare N)"}, {"series": "dissociative adsorption, as the site changes (reaction: NH₂N(CH₃)₂(g) → NH₂* + N(CH₃)₂*; crystal: AlN; face: (10-10); cover of the other sites: none)", "what_changes": "the site", "here": "at two top atoms that face each other across a trough (bare Al and bare N)"}], "method": {"slab": "The slab has 6 atomic layers, and was built at the bulk's r²SCAN+rVV10 lattice constants. Its lowest two layers are held, as is the underside's ending of H. The top's reconstruction and cover were chosen, and weren't tested against others. For this record DFT relaxed all but the 48 held atoms of the slab's 112 (Al₄₈N₄₈H₁₆), in a periodic cell of 12.42 by 9.95 Å at 90° (1.23 nm²) that is 25 Å high. Any DFT that went into making the slab beforehand, as for its lattice constants, was done in our DFT code, another plane-wave PAW code.", "dft": "Plane-wave PAW DFT in VASP 6.6.1, with a cutoff of 500 eV, a 2×2 mesh of k-points shifted from Γ by 0.5 and 0.5 of a step, Gaussian smearing of 0.02 eV and a dipole correction. Each gas is one molecule in a box, at the same cutoff. The PAW datasets are VASP's Al, C_GW_new, H_GW and N_GW_new, whose projectors are applied in real space on slabs. Structures were converged on r²SCAN+rVV10's own forces, to 0.03 eV/Å unless a doubt says otherwise, by our optimiser, in which a learned potential only chooses the next point. Each energy is then a single point from a fresh start, with its total moment held at a whole number. Where a closed shell on a slab had orbitals that polarise easily, or a narrow gap, a start with opposed moments was tried too, and a triplet if that won, if the gap was narrow or, in r²SCAN+rVV10, if one atom had filled and empty levels close together. A molecule with a small gap was tried at other total moments. Other methods began from r²SCAN+rVV10's moments, and on a slab kept an open shell's total. The lowest state is given, and that search can miss a lower one. The values in HSE06-D3(BJ), rev-vdW-DF2 and RPBE are such single points on r²SCAN+rVV10's structures, and not those methods' own minima or saddles. RPBE has no dispersion term, so can put a state that dispersion binds, as it does a large adsorbed molecule, far too high. Short launches in RPBE start each run, seed its spins, and print the charges of r²SCAN+rVV10's orbitals, which they then hold still. Their energies and forces, of which VASP can warn, aren't used.", "search": "Paths were searched with the potential PET-MAD (PET-MAD-S 1.6, learned from r²SCAN without spin), with D3(BJ) added. From 2 choices of reacting atoms it relaxed 97 poses with the bonds half made, tried to climb from 7 of them to saddles, and drove the bonds from 10 other starts, and found 11 paths, repeats included. The choices were of these sorts: NH₂ goes to the Al atom and N(CH₃)₂ to the N atom; NH₂ goes to the N atom and N(CH₃)₂ to the Al atom. 3 of the lowest paths were then tried in DFT. The record gives one that runs downhill from the gas if there is one, and otherwise the lowest, preferring those without side reactions. Each saddle has a negative curvature in DFT, and was followed down on both sides. A lower path, or another reaction altogether, may exist. Any barrier between the gas and the path's start wasn't searched for in DFT.", "zero_point_terms": "They are harmonic, from the vibrations of 20 atoms at and around the reacting bonds, with all the others held. Each is for r²SCAN+rVV10's own states, and needn't suit a method whose value is between others. DFT's are from central differences of 0.03 Å, which soften the turning of an X–H, so that a free H₂'s or HF's reads up to about 200i cm⁻¹. "}, "known_errors": ["This sort of step missed our check against measurements. Against 3 measured activation energies of hydrides' and HCl's sticking on Si(001) and Ge(001), with zero-point terms added and the lowest of our mechanisms for each, r²SCAN+rVV10 was off by 0.33 eV on average (98% of their mean size), and too low in each. On the same structures the error was 0.26 eV (77%) in HSE06-D3(BJ), 0.21 eV (62%) in rev-vdW-DF2, 0.19 eV (57%) in RPBE. An apparent activation energy of sticking is only a rough measure of the saddle's energy from the gas. These checks, and any counts of repeated searches, are from calculations in our DFT code, another code. On our DFT code's structures for 81 cases, VASP's barriers and energies differed from that code's by a mean 0.016 eV in r²SCAN+rVV10 (1.4% of their mean size), by 0.009 eV or less in HSE06-D3(BJ) and RPBE (under 1%), and by 0.031 eV in rev-vdW-DF2 (3%). In the 38 quickest of 64 cases that were repeated whole, r²SCAN+rVV10's values differed by a median 0.013 eV (1%). But three of those searches ended with another path or site, and had values up to fourfold, or 1.5 eV, apart.", "In 94 random steps of this kind, a second search with two to four times the tries found a path more than 0.1 eV lower, or one with no barrier, in 6, where barriers averaged 1.0 eV. Six slower ones hadn't ended, and neither search can find a mechanism that wasn't among its routes.", "In our DFT code, a finer k-mesh moved barriers and reaction energies by under 0.01 eV on average (under 1%), and by 0.17 eV at most.", "Energies are electronic ones, extrapolated to no smearing, with no zero-point, thermal or entropy terms and no spin–orbit coupling. They hold for this slab and coverage, and the slab's size wasn't varied for this case."], "reacting_bonds": {"site_and_mechanism": "NH₂ goes to the N atom and N(CH₃)₂ to the Al atom", "bonds_to_form": ["N113–N14", "N114–Al2"], "bonds_to_break": ["N113–N114"]}, "outcome": "One saddle was found on the path.", "values": [{"quantity": "barrier", "definition": "The energy of the saddle less that of the path's start.", "eV": {"r²SCAN+rVV10": 2.61, "HSE06-D3(BJ)": 2.94, "rev-vdW-DF2": 2.4, "RPBE": 2.28}, "agreement": "The slab's 3 methods with dispersion span 0.54 eV, or 21% of r²SCAN+rVV10's value.", "zero_point_term_to_add_eV": {"r²SCAN+rVV10": -0.17}}, {"quantity": "saddle's energy from the gas", "definition": "The energy of the saddle less that of the reactants apart. It's negative where the saddle lies below the gas's level.", "eV": {"r²SCAN+rVV10": -0.22, "HSE06-D3(BJ)": 0.12, "rev-vdW-DF2": -0.26, "RPBE": 0.7}, "agreement": "The slab's 3 methods with dispersion disagree on the sign, and span 0.38 eV, or 173% of r²SCAN+rVV10's value. RPBE, without dispersion, has the opposite sign to r²SCAN+rVV10.", "zero_point_term_to_add_eV": {"r²SCAN+rVV10": -0.07}}, {"quantity": "reverse barrier", "definition": "The energy of the saddle less that of the path's end.", "eV": {"r²SCAN+rVV10": 0.91, "HSE06-D3(BJ)": 1.29, "rev-vdW-DF2": 0.77, "RPBE": 0.75}, "agreement": "The slab's 3 methods with dispersion span 0.52 eV, or 57% of r²SCAN+rVV10's value.", "zero_point_term_to_add_eV": {"r²SCAN+rVV10": -0.03}}, {"quantity": "adsorption energy", "definition": "The energy of the path's start less that of the reactants apart. It's negative where the gas binds, before it reacts. Only places near the reacting sites were searched.", "eV": {"r²SCAN+rVV10": -2.83, "HSE06-D3(BJ)": -2.82, "rev-vdW-DF2": -2.66, "RPBE": -1.57}, "agreement": "The slab's 3 methods with dispersion agree on the sign, and span 0.17 eV, or 6% of r²SCAN+rVV10's value. RPBE, without dispersion, has the same sign as r²SCAN+rVV10.", "zero_point_term_to_add_eV": {"r²SCAN+rVV10": 0.1}}, {"quantity": "reaction energy", "definition": "The energy of the path's end less that of the reactants apart. It's negative where the step releases energy. The product is the minimum in which this path ends, and may not be the lowest.", "eV": {"r²SCAN+rVV10": -1.12, "HSE06-D3(BJ)": -1.17, "rev-vdW-DF2": -1.03, "RPBE": -0.05}, "agreement": "The slab's 3 methods with dispersion agree on the sign, and span 0.14 eV, or 12% of r²SCAN+rVV10's value. RPBE, without dispersion, has the same sign as r²SCAN+rVV10.", "zero_point_term_to_add_eV": {"r²SCAN+rVV10": -0.05}}, {"quantity": "reaction energy to the lowest product found", "definition": "The same equation's energy, to the lowest product of a separate search over sites and conformers, which a learned potential proposed and DFT relaxed. No path to that product was calculated. This case's series take this value. Its route or site, before it relaxed: NH₂ goes to the N atom and N(CH₃)₂ to the Al atom. In it Al2 is bonded to N6, N114, N22 and N23; N14 is bonded to N113, Al10, Al19 and Al18; N113 is bonded to H124, H123, N14 and Al10; N114 is bonded to C115, C119 and Al2.", "eV": {"r²SCAN+rVV10": -2.48, "HSE06-D3(BJ)": -2.51, "rev-vdW-DF2": -2.27, "RPBE": -1.29}, "agreement": "The slab's 3 methods with dispersion agree on the sign, and span 0.24 eV, or 10% of r²SCAN+rVV10's value. RPBE, without dispersion, has the same sign as r²SCAN+rVV10."}], "rate_constants": {"about": "log₁₀ of rates in s⁻¹ over one saddle at one site, by harmonic transition-state theory. Each takes its method's energies, and r²SCAN+rVV10's quantum vibrations of the atoms that the zero-point terms cover, with those under 50 cm⁻¹ raised to that. The spread is that of the methods with dispersion. It isn't the whole error, since tunnelling, other paths, anharmonic motion and the other atoms' entropy are left out. None is given where a barrier is too low for the theory, or from a molecule that the method binds by under 3kT. They haven't been checked against measurements, and aren't rates of growth or etching.", "tables": [{"of": "From the gas over the saddle. It's for a free site and an ideal gas at 1 Torr, and holds while adsorbed molecules mostly desorb again. None is given where they would mostly fill the site.", "rates": [{"celsius": 1100, "log10_per_second": {"r²SCAN+rVV10": 2.4, "HSE06-D3(BJ)": 1.1, "rev-vdW-DF2": 2.5, "RPBE": -1.0}, "spread_in_decades": 1.4}, {"celsius": 1350, "log10_per_second": {"r²SCAN+rVV10": 2.4, "HSE06-D3(BJ)": 1.3, "rev-vdW-DF2": 2.5, "RPBE": -0.5}, "spread_in_decades": 1.2}, {"celsius": 1600, "log10_per_second": {"r²SCAN+rVV10": 2.4, "HSE06-D3(BJ)": 1.5, "rev-vdW-DF2": 2.5, "RPBE": -0.1}, "spread_in_decades": 1.0}]}, {"of": "From the path's start over the saddle. The molecule can desorb instead, so this doesn't rank gases by how readily they react.", "rates": [{"celsius": 1100, "log10_per_second": {"r²SCAN+rVV10": 5.6, "HSE06-D3(BJ)": 4.4, "rev-vdW-DF2": 6.4, "RPBE": 6.9}, "spread_in_decades": 2.0}, {"celsius": 1350, "log10_per_second": {"r²SCAN+rVV10": 7.1, "HSE06-D3(BJ)": 6.1, "rev-vdW-DF2": 7.8, "RPBE": 8.1}, "spread_in_decades": 1.7}, {"celsius": 1600, "log10_per_second": {"r²SCAN+rVV10": 8.2, "HSE06-D3(BJ)": 7.3, "rev-vdW-DF2": 8.7, "RPBE": 9.1}, "spread_in_decades": 1.4}]}, {"of": "Backwards from the path's end over the saddle.", "rates": [{"celsius": 1100, "log10_per_second": {"r²SCAN+rVV10": 9.6, "HSE06-D3(BJ)": 8.2, "rev-vdW-DF2": 10.2, "RPBE": 10.2}, "spread_in_decades": 2.0}, {"celsius": 1350, "log10_per_second": {"r²SCAN+rVV10": 10.2, "HSE06-D3(BJ)": 9.0, "rev-vdW-DF2": 10.6, "RPBE": 10.6}, "spread_in_decades": 1.6}, {"celsius": 1600, "log10_per_second": {"r²SCAN+rVV10": 10.5, "HSE06-D3(BJ)": 9.5, "rev-vdW-DF2": 10.9, "RPBE": 10.9}, "spread_in_decades": 1.4}]}]}, "notes": ["HSE06-D3(BJ)'s exact exchange is on VASP's coarser grid (PRECFOCK = Fast). "], "states": {"about": "All of these are r²SCAN+rVV10's, unless a key names another method. An atom's number is its place in the cell, and a bonded neighbour is any atom within about 1.3 times the sum of the covalent radii, which at a saddle can be a mere contact. Energies count from the surface before the step, with any arriving gas far away. An imaginary wavenumber is from DFT's curvature along a direction that the optimiser's model gave, so its size is roughly a lower limit. A slab's gap and edges are those of the whole thin slab at its k-points, surface states and underside included, so they aren't the material's own. Those points omit Γ, so they can overstate even the slab's gap, and serve only to compare states. Where a molecule has no bound empty level, its LUMO is a state of its box. The dipole is the whole cell's, and is positive where its positive end is on top. Bader's charges are from VASP's smooth valence density, in basins that critic2 found, and in tests lay up to 0.23 e from those of our DFT code (about 6% of Si's, and 10% of H's). ", "in_order": [{"state": "the surface before the step", "is": "a minimum", "bonded_neighbours_Å": {"Al2": "N6 1.76, N22 1.84, N23 1.84", "N14": "Al10 1.76, Al18 1.83, Al19 1.83"}, "bader_charges_e": {"Al2": 2.33, "N14": -2.32}, "gap_eV": {"r²SCAN+rVV10": 3.42, "HSE06-D3(BJ)": 4.17}, "band_edges_from_the_vacuum_eV": {"r²SCAN+rVV10": {"highest_filled": -5.84, "lowest_empty": -2.42}, "HSE06-D3(BJ)": {"highest_filled": -6.33, "lowest_empty": -2.16}}, "dipole_e_Å": 0.96}, {"state": "the arriving gas", "is": "a molecule of C₂H₈N₂", "lengths_Å": {"N113–N114": 1.43}, "bonded_neighbours_Å": {"N113": "H123 1.02, H124 1.03, N114 1.43", "N114": "N113 1.43, C115 1.45, C119 1.45"}, "bader_charges_e": {"N113": -0.8, "N114": -0.75}, "homo_lumo_gap_eV": {"r²SCAN+rVV10": 5.08, "HSE06-D3(BJ)": 5.55}}, {"state": "the path's start", "is": "a minimum", "energy_eV": -2.83, "lengths_Å": {"N113–N14": 2.92, "N114–Al2": 2.9, "N113–N114": 1.48}, "bonded_neighbours_Å": {"Al2": "N6 1.79, N23 1.87, N22 1.88, N113 2.06", "N14": "Al10 1.78, Al18 1.86, Al19 1.86", "N113": "H124 1.02, H123 1.05, N114 1.48, Al2 2.06", "N114": "N113 1.48, C119 1.48, C115 1.48, Al3 2.20"}, "bader_charges_e": {"Al2": 2.39, "N14": -2.31, "N113": -1.04, "N114": -0.88, "sum over the atoms from the gas": -0.07}, "gap_eV": {"r²SCAN+rVV10": 3.05, "HSE06-D3(BJ)": 3.79}, "dipole_e_Å": 1.8, "other_bonds_since_the_reactants": "Al2–N113 and Al3–N114 formed"}, {"state": "the saddle", "is": "a saddle", "energy_eV": -0.22, "lengths_Å": {"N113–N14": 1.93, "N114–Al2": 1.95, "N113–N114": 2.07}, "angles_deg": {"N114–N113–N14": 161, "N113–N114–Al2": 66}, "imaginary_wavenumber_per_cm": 330, "bonded_neighbours_Å": {"Al2": "N6 1.85, N114 1.95, N23 1.95, N22 1.97, N113 2.18", "N14": "Al10 1.81, Al18 1.88, Al19 1.89", "N113": "H123 1.02, H124 1.02, Al2 2.18", "N114": "C119 1.44, C115 1.44, Al2 1.95"}, "bader_charges_e": {"Al2": 2.43, "N14": -1.93, "N113": -0.96, "N114": -1.25, "sum over the atoms from the gas": -0.5}, "gap_eV": {"r²SCAN+rVV10": 2.35, "HSE06-D3(BJ)": 3.03}, "dipole_e_Å": 1.39}, {"state": "the path's end", "is": "a minimum", "energy_eV": -1.12, "lengths_Å": {"N113–N14": 1.49, "N114–Al2": 1.86, "N113–N114": 2.73}, "bonded_neighbours_Å": {"Al2": "N114 1.86, N6 1.89, N23 1.95, N22 1.95", "N14": "N113 1.49, Al10 1.91, Al18 1.93, Al19 1.97", "N113": "H123 1.01, H124 1.04, N14 1.49, Al19 2.09", "N114": "C115 1.45, C119 1.45, Al2 1.86"}, "bader_charges_e": {"Al2": 2.4, "N14": -1.58, "N113": -1.0, "N114": -1.44, "sum over the atoms from the gas": -0.88}, "gap_eV": {"r²SCAN+rVV10": 2.21, "HSE06-D3(BJ)": 3.07}, "dipole_e_Å": 1.15, "other_bonds_since_the_reactants": "N6–Al10 and Al19–N113 formed"}]}, "structures": {"about": "Positions in Å of the reacting groups and the atoms that hold them, with the vacuum along +z. The slab is periodic in its plane, so two bonded atoms may be printed a cell apart. The minima and saddles are r²SCAN+rVV10's.", "the path's start": "Al2 4.70 2.56 13.66; Al3 7.68 2.56 13.67; N6 4.67 4.35 13.74; Al10 4.67 -2.38 13.50; N14 4.69 -0.62 13.76; Al18 3.11 -0.04 12.97; Al19 6.22 -0.04 12.88; N22 3.13 1.86 12.92; N23 6.20 1.85 12.80; N113 5.39 1.69 15.40; N114 6.78 2.11 15.63; C115 6.71 3.37 16.40; H116 7.71 3.78 16.48; H117 6.08 4.08 15.86; H118 6.30 3.16 17.40; C119 7.50 1.08 16.41; H120 8.51 1.45 16.60; H121 6.99 0.91 17.37; H122 7.56 0.17 15.81; H123 5.34 0.68 15.10; H124 4.89 1.76 16.29", "the saddle": "Al2 4.67 2.56 13.93; Al3 7.75 2.60 13.51; N6 4.65 4.40 13.68; Al10 4.65 -2.54 13.51; N14 4.65 -0.74 13.67; Al18 3.08 -0.03 12.91; Al19 6.23 -0.03 12.90; N22 3.14 1.86 12.93; N23 6.18 1.86 12.92; N113 4.65 0.66 15.00; N114 4.77 2.53 15.88; C115 3.65 3.01 16.64; H116 3.62 4.11 16.66; H117 2.70 2.69 16.18; H118 3.67 2.64 17.68; C119 6.03 2.73 16.55; H120 6.35 3.78 16.52; H121 5.99 2.40 17.60; H122 6.83 2.14 16.06; H123 5.47 0.32 15.51; H124 3.83 0.35 15.52", "the path's end": "Al2 4.65 2.75 13.87; Al3 7.73 2.58 13.54; N6 4.65 4.62 13.66; Al10 4.65 -2.83 13.54; N14 4.60 -0.93 13.77; Al18 3.08 -0.04 12.96; Al19 6.20 -0.03 13.05; N22 3.17 1.87 12.94; N23 6.13 1.89 12.94; N113 5.24 -0.20 14.90; N114 4.62 2.34 15.68; C115 3.65 3.09 16.47; H116 3.93 4.14 16.61; H117 2.67 3.10 15.98; H118 3.51 2.64 17.46; C119 5.90 2.36 16.36; H120 6.34 3.37 16.43; H121 5.82 1.97 17.39; H122 6.62 1.70 15.84; H123 5.65 -0.84 15.57; H124 4.61 0.48 15.36"}, "run_times": ["relaxations with the learned potential PET-MAD and D3(BJ) (112 atoms): 27 s on 8 vCPUs (Intel Xeon).", "search for the step's paths with the learned potential PET-MAD and D3(BJ) (124 atoms): 2,512 s on 16 vCPUs (AMD EPYC).", "r²SCAN+rVV10 relaxation in VASP, with the learned potential PET-MAD choosing the steps, 4 runs (112 to 124 atoms): 436 to 970 s each on 32 vCPUs (AMD EPYC, Intel Xeon).", "r²SCAN+rVV10 single point in VASP, after a rough start in RPBE, 7 runs (112 to 124 atoms): 308 to 1,245 s each on 32 vCPUs (AMD EPYC, Intel Xeon).", "r²SCAN+rVV10 relaxation of a molecule in VASP, with the learned potential PET-MAD choosing the steps (12 atoms): 266 s on 8 vCPUs (AMD EPYC).", "r²SCAN+rVV10 single point of a molecule in VASP, after a rough start in RPBE (12 atoms): 103 s on 8 vCPUs (AMD EPYC).", "r²SCAN+rVV10 search for saddles and their ends in VASP, with the learned potential PET-MAD choosing the steps (124 atoms): 10,470 s on 32 vCPUs (AMD EPYC).", "rev-vdW-DF2 single point of a molecule in VASP, after a rough start in RPBE (12 atoms): 57 s on 8 vCPUs (AMD EPYC).", "RPBE single point of a molecule in VASP, after a rough start in RPBE (12 atoms): 34 s on 8 vCPUs (AMD EPYC).", "HSE06-D3(BJ) single point of a molecule in VASP, after a rough start in RPBE (12 atoms): 45 s on 8 vCPUs (AMD EPYC).", "rev-vdW-DF2 single point in VASP, after a rough start in RPBE, 5 runs (112 to 124 atoms): 243 to 842 s each on 16 vCPUs (AMD EPYC, Intel Xeon).", "RPBE single point in VASP, after a rough start in RPBE, 5 runs (112 to 124 atoms): 244 to 468 s each on 16 vCPUs (AMD EPYC, Intel Xeon).", "HSE06-D3(BJ) single point in VASP, after a rough start in RPBE, 5 runs (112 to 124 atoms): 1,467 to 9,300 s each on 32 vCPUs (AMD EPYC, Intel Xeon).", "r²SCAN+rVV10 force constants by finite differences in VASP, 4 runs (112 to 124 atoms): 4,051 to 15,160 s each on 32 vCPUs (AMD EPYC, Intel Xeon).", "r²SCAN+rVV10 force constants by finite differences in VASP (12 atoms): 2,396 s on 8 vCPUs (AMD EPYC).", "search for the lowest product with the learned potential PET-MAD and D3(BJ) (124 atoms): 450 s on 16 vCPUs (AMD EPYC)."]}